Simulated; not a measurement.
{"formula": "EuGa2Se4", "space_group": "Fddd", "property": "relaxed structure and ground state", "method": {"name": "r²SCAN+D3", "program": "dft", "in_general": "The crystal is relaxed with density functional theory in a plane-wave PAW code, using r²SCAN+D3, with spin. That is r²SCAN, a meta-GGA functional, with the D3(BJ) correction for dispersion forces. DFT starts from a learned potential's guess (PET-MAD or PET-OMat) where that lies near the starting structure, and from the starting structure too where the guess goes far. A few collinear magnetic orders are tried wherever a moment survives, and the relaxation keeps the starting symmetry unless such an order lowers it. All this is at 0 K, for perfectly ordered crystals, without zero-point energy, spin–orbit coupling or a Hubbard U. D3 adds an attraction between pairs of atoms, whose strength goes by their elements and their numbers of neighbours. It is used with Becke–Johnson damping and without its three-body term. D4 has one, but its pair terms differ too, since they depend on charges and have other fitted numbers. In the binding between layers, chains or molecules, that difference outweighed the triples in about half of 38 crystals that we compared. For some elements the pairs' strength can change abruptly with the number of neighbours, which put steps of up to 75 meV per atom in the energies of their measured crystals as we scaled the cells. Such steps turned up with Cr, Mn, Fe, Co, Ni, Ge, Mo, Tc, Ru, Pd, In, Sn, W, Re, Tl and Pb, though seldom with some of them.", "caveats": ["r²SCAN can make the volume of a compound of divalent Eu 5% too small. It also binds trivalent Eu too weakly, by about 0.6 eV for each Eu atom beyond its usual error, in our test against measurement."]}, "notes": ["r²SCAN can make the volume of a compound of divalent Eu 5% too small. It also binds trivalent Eu too weakly, by about 0.6 eV for each Eu atom beyond its usual error, in our test against measurement."], "caution": "Some of these results are doubtful; see the notes after them.", "structure": {"origin_choice": 2, "cell": {"a": 12.747, "b": 21.223, "c": 21.428}, "sites": [["Eu", "8a", 0.125, 0.125, 0.125], ["Eu", "8b", 0.125, 0.125, 0.625], ["Eu", "16g", 0.125, 0.125, 0.3731], ["Ga", "32h", 0.084, 0.3044, 0.2497], ["Ga", "32h", 0.1234, 0.2609, 0.7506], ["Se", "32h", 0.0013, 0.2501, 0.3361], ["Se", "32h", 0.0014, 0.2504, 0.6644], ["Se", "32h", -0.0002, 0.343, 0.4988], ["Se", "32h", 0.015, 0.0821, 0.7512]], "relaxed_in": "r²SCAN+D3", "starting_structure": "a measured one from the Crystallography Open Database", "before_relaxation": {"space_group": "Fddd", "origin_choice": 2, "cell": {"a": 12.736, "b": 21.336, "c": 21.579}, "sites": [["Eu", "8a", 0.125, 0.125, 0.125], ["Eu", "8b", 0.125, 0.125, 0.625], ["Eu", "16g", 0.125, 0.125, 0.3731], ["Ga", "32h", 0.0842, 0.3044, 0.2498], ["Ga", "32h", 0.1233, 0.2614, 0.7506], ["Se", "32h", 0.0012, 0.2502, 0.3352], ["Se", "32h", 0.0014, 0.2502, 0.665], ["Se", "32h", 0.0008, 0.3432, 0.4986], ["Se", "32h", 0.0148, 0.0813, 0.751]]}}, "values": {"volume_Å3_per_atom": 25.88, "density_g_per_cm3": 5.57, "formation_energy_eV_per_atom": -1.216, "band_gap_eV": 0.33, "least_direct_gap_eV": 0.33, "magnetic_order": "ferrimagnetic", "net_spin_moment_μB_per_formula_unit": 0.0, "largest_atomic_spin_moment_μB": 6.9}, "measured": ["Measured at an unlisted temperature: a = 12.736 Å, b = 21.336 Å and c = 21.579 Å (Revue de Chimie Minerale 18, 277, 1981; COD 1537039). The relaxed volume is 1.1% smaller. In the measured cell, the relaxed fractional coordinates put every atom within 0.02 Å of its measured place."], "notes_on_the_results": {"notes": ["Relaxed EuGa₂Se₄: space group Fddd, 56 atoms in the primitive cell, 25.88 Å³ per atom, 5.57 g/cm³", "Neighbours: Eu1, Eu2 and Eu3 have 8 Se at 3.17 to 3.22 Å. Ga1 and Ga2 have 4 Se at 2.38 to 2.43 Å [GaSe₄, with angles of 98 to 123°]. Se1 and Se2 have 2 Ga at 2.42 to 2.43 Å (81 to 82° apart) and 2 Eu at 3.19 to 3.22 Å. Se3 and Se4 have 2 Ga at 2.38 to 2.43 Å (111 to 112° apart) and 2 Eu at 3.17 to 3.18 Å. The shortest Ga–Ga distance is 3.15 Å and Eu–Ga 3.94 Å.", "Formation energy: −1.216 eV per atom, from distorted bcc Eu (space group Cmme, antiferromagnetic in r²SCAN+D3), α-Ga (space group Cmce) and trigonal Se (space group P3_121).", "Magnetism: undecided, since the lowest states are too close to rank with confidence. One has a net moment of 1.8 μB per formula unit, and the results here are for another, which is ferrimagnetic, with no net moment. Its opposed Eu moments are equal, as in an antiferromagnet, and it counts as ferrimagnetic only because no symmetry relates their sites. Spins are opposed in all of the Eu1–Eu3 pairs at 5.32 Å and in all of the Eu2–Eu3 pairs at 5.40 Å. The pairs that Se bridges at over 140° are Eu–Se–Eu at 6.19 Å (149 to 151°), all opposed. The moments within atomic spheres, whose radii are about 0.4 of each atom's shortest bond and so grow with it, are Eu1 6.90, Eu2 6.90, Eu3 −6.90 μB.", "This is the lowest state found from 46 collinear starts. On the structure relaxed from parallel spins, rougher runs with fewer k-points give the states these energies in meV per Eu, by the share of pairs that are opposed: this order (all of Eu1–Eu3 at 5.32 Å, all of Eu2–Eu3 at 5.40 Å, all of Eu1–Eu3 at 6.19 Å and all of Eu2–Eu3 at 6.19 Å), −0.5; all of Eu1–Eu3 at 5.32 Å, half of Eu2–Eu3 at 5.40 Å, all of Eu1–Eu3 at 6.19 Å and half of Eu2–Eu3 at 6.19 Å, −0.4; 3/4 of Eu1–Eu3 at 5.32 Å, 3/4 of Eu2–Eu3 at 5.40 Å, 3/4 of Eu1–Eu3 at 6.19 Å and 3/4 of Eu2–Eu3 at 6.19 Å, −0.4; parallel, 0. With the full k-points, and relaxed only where that promised a gain, this state lies 0.5 meV per Eu below parallel spins. Relaxing this order promised next to no gain, so its structure is the one to which the parallel start relaxed. In the rougher runs, an opposed order at 0.0 meV per Eu has a gap in r²SCAN+D3 that is 0.09 eV wider than parallel spins'. The list leaves out further states, from −0.4 up.", "Band gap (r²SCAN+D3): 0.33 eV, direct, at Γ. Both edges belong to the spin of the negative moments. But r²SCAN puts europium's filled 4f states too high, so the real gap may be much wider."], "on_the_method": {"caveats": ["Band gap (r²SCAN+D3): 0.33 eV, direct, at Γ. Both edges belong to the spin of the negative moments. But r²SCAN puts europium's filled 4f states too high, so the real gap may be much wider."]}}, "run_times": {"this_calculation": ["The learned potential PET-OMat, first guess at the structure, which DFT may not use (56 atoms): 11 s on 4 vCPUs (AMD EPYC).", "r²SCAN+D3 single point, 51 runs (spin-polarised): from 27 s (56 atoms, 2×2×2 k-mesh, light settings) to 2.3 min (112 atoms, 4 k-points, light settings) on 16 vCPUs, summing to 48 min.", "r²SCAN+D3 relaxation (56 atoms, 16 k-points, spin-polarised, 5 steps): 89 s on 16 vCPUs (AMD EPYC).", "r²SCAN+D3 single point with band energies, 3 runs (56 atoms, 3×3×3 k-mesh, spin-polarised): from 2.2 min (bands at 12 k-points) to 6.3 min (bands at 33 k-points) on 16 vCPUs (Intel Xeon), summing to 13 min.", "s-dftd3, D3 dispersion energies at several volumes (56 atoms): 1 s on 4 vCPUs (AMD EPYC).", "Together these used 17 vCPU-hours."]}}